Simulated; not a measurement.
{"formula": "Sr2PtTeO6", "space_group": "C2/m", "property": "band gap under pressure", "method": {"name": "r²SCAN, from cells of slightly less and more volume with the shape and atoms relaxed, at 0 K", "program": "dft", "known_error": "In our tests of r²SCAN on nine mostly stiff crystals without moments, the gap's dE/d ln V was on average 1.0 eV from the measured one and its dE/dP 7 meV per GPa, though a soft crystal's error per GPa can be many times that."}, "notes": ["The slopes leave out spin–orbit coupling, which can change them.", "The remaining notes are on the crystal's structure and ground state.", "In our tests on compounds of Rh, Ir, Pd, Pt or Au with oxygen or a halogen, the gap in r²SCAN was typically 30 to 50% narrower than HSE06's, which may itself be too wide."], "values": {"gap_slope_with_pressure_meV_per_GPa": 37.2, "gap_slope_with_log_volume_eV": -4.48, "least_direct_gap_slope_with_log_volume_eV": -4.5, "hydrostatic_bulk_modulus_GPa": 120}, "structure": {"cell": {"a": 10.858, "b": 5.39, "c": 5.002, "beta": 108.31}, "sites": [["Sr", "4i", 0.2299, 0, 0.7189], ["Pt", "2a", 0, 0, 0], ["Te", "2d", 0, 0.5, 0.5], ["O", "4i", 0.3308, 0, 0.2327], ["O", "8j", 0.0743, 0.2481, 0.3112]], "relaxed_in": "r²SCAN", "starting_structure": "a calculated one from the Alexandria database"}, "ground_state": {"method": "r²SCAN", "program": "dft", "energy_above_hull_meV_per_atom": 21, "band_gap_eV": 2.01, "band_gap_with_spin_orbit_eV": 2.0, "magnetic_order": "none"}, "notes_on_the_results": {"notes": ["With 2% less and more volume (steps of 0.02 in ln V), and the shape and atoms relaxed, the pressure changes by +2.52 and −2.30 GPa, which is a bulk modulus of 120 GPa. Each 1% of volume changes a by 0.50%, b by 0.23% and c by 0.41%, and the angles too.", "The r²SCAN gap changes by +91 meV when squeezed and by −89 meV when stretched, so dE/d ln V is −4.48 eV and dE/dP is 37.2 meV per GPa.", "The gap stays direct, so the least direct gap has nearly the same slope."]}, "run_times": {"this_property": ["r²SCAN relaxation in a fixed cell, 7 runs (10 atoms, 270 k-points): from 9 s (1 step) to 16 s (4 steps) on 16 vCPUs (AMD EPYC), summing to 87 s.", "r²SCAN single point with band energies, 3 runs (10 atoms, bands at 80 k-points): from 7 s (75 k-points) to 8 s (72 k-points) on 4 vCPUs (AMD EPYC), summing to 23 s.", "Together these used 25 vCPU-minutes."]}}